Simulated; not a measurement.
{"formula": "Cs2PdCdH6", "space_group": "Fm-3m", "property": "effective masses", "method": {"name": "r²SCAN without spin–orbit coupling or phonons, as the bare bands' conductivity masses, averaged over each edge's carriers at 300 K", "program": "The DFT code and BoltzTraP2 26.3.1", "known_error": "In our tests against HSE06 with spin–orbit coupling, r²SCAN's mean masses were 8% off for the electrons of 12 semiconductors and 13% off for the holes of nine, which were mostly too light."}, "notes": ["The distance to the next band is the least at one k-point, among the states within 0.1 eV of the edge.", "The remaining notes are on the crystal's structure and ground state.", "The gap in r²SCAN is typically 20 to 30% too narrow, by our tests."], "values": {"electron_mass_mₑ": 0.51, "electron_density_of_states_mass_mₑ": 6.7, "effective_density_of_conduction_states_at_300_K_per_cm3": 4.3e+20, "conduction_bottom_at": "L", "distance_to_the_next_conduction_band_eV": 0.0, "hole_mass_mₑ": 0.27, "hole_density_of_states_mass_mₑ": 0.83, "effective_density_of_valence_states_at_300_K_per_cm3": 1.9e+19, "valence_top_at": "L", "distance_to_the_next_valence_band_eV": 1.98}, "structure": {"cell": {"a": 9.012}, "sites": [["Cs", "8c", 0.25, 0.25, 0.25], ["Pd", "4a", 0, 0, 0], ["Cd", "4b", 0.5, 0.5, 0.5], ["H", "24e", 0.1824, 0, 0]], "relaxed_in": "r²SCAN", "starting_structure": "a calculated one from the Alexandria database"}, "ground_state": {"method": "r²SCAN", "program": "dft", "energy_above_hull_meV_per_atom": 79, "magnetic_order": "none"}, "notes_on_the_results": {"notes": ["Two bands meet at the conduction bottom, to within 5 meV."]}, "run_times": {"this_property": ["r²SCAN single point with band energies, 3 runs (10 atoms, 4×4×4 k-mesh): from 4 s (bands at 1 k-point) to 14 s (bands at 109 k-points) on 4 vCPUs (Intel Xeon), summing to 24 s.", "r²SCAN single point with band energies, 4 runs (10 atoms, 4×4×4 k-mesh): from 6 s (bands at 254 k-points) to 9 s (bands at 320 k-points) on 16 vCPUs (Intel Xeon), summing to 31 s.", "BoltzTraP2, band interpolation and Boltzmann transport (10 atoms, 3 bands, 614 irreducible k-points): 20 s on 4 vCPUs (AMD EPYC).", "Together these used 11 vCPU-minutes."]}}